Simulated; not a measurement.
{"formula": "CaTa4O11", "space_group": "P6_322", "property": "core-level binding energy in X-ray photoemission", "of": {"line": "Ca 2p3/2"}, "method": {"name": "HSE06 without the valence electrons' spin–orbit coupling, with a core electron taken out of one atom in a supercell of 96 atoms, and the valence electrons relaxed (ΔSCF)", "program": "dft", "known_error": "In our tests without moments, this calculation in HSE06 missed 25 measured lines of B to Ti by 0.45 eV on average, mostly on the low side."}, "notes": ["The hole leaves the supercell charged. The DFT code adds 0.40 eV for its periodic images, with the electrons' permittivity of 4.7 to 4.9 that it gives in r²SCAN.", "Counted from the valence band's top, an energy tells as much of that top as of the atom's charge, and a spectrum that is counted from the Fermi level would lie higher.", "The energies are the calculation's own, with no measured line to set their scale. In the supercell, the DFT code's search for a lower state of the electrons was off. Satellites, vibrations and surfaces are left out.", "The remaining notes are on the crystal's structure and ground state.", "In a wide-gap oxide of Ti, V, Nb, Ta, Mo or W, the gap in r²SCAN is typically 0 to 15% below the measured edge of absorption, by our tests.", "With spin–orbit coupling a gap in r²SCAN is usually too narrow, so it needn't be nearer the real one than the gap without."], "values": {"binding_energy_from_the_valence_band_top_eV": 343.15, "counted_from": "the valence band's top"}, "structure": {"cell": {"a": 6.222, "c": 12.287}, "sites": [["Ca", "2c", "1/3", "2/3", 0.25], ["Ta", "2d", "1/3", "2/3", 0.75], ["Ta", "6g", 0.6414, 0, 0], ["O", "4f", "1/3", "2/3", 0.034], ["O", "6g", 0.2457, 0, 0], ["O", "12i", 0.0545, 0.4343, 0.6557]], "relaxed_in": "r²SCAN", "starting_structure": "a measured one from the Crystallography Open Database"}, "ground_state": {"method": "r²SCAN", "program": "dft", "energy_above_hull_meV_per_atom": 0, "magnetic_order": "none"}, "notes_on_the_results": {"notes": ["The same calculation in plain r²SCAN gives 346.36 eV. Part of that difference is the core's own, and alike in all of the element's crystals."]}, "run_times": {"this_property": ["HSE06 single point (32 atoms, 24 k-points): 49 s on 16 vCPUs (AMD EPYC).", "r²SCAN DFPT permittivity and Born charges with their ground state (32 atoms, 32 k-points, further k-points of its own for the field's response): 32 s on 16 vCPUs (AMD EPYC).", "pydefect, image-charge correction: 3 s on 4 vCPUs (AMD EPYC).", "HSE06 ΔSCF core-level binding energy from a ground state and a spin-polarised core-hole run (96 atoms, 2×2×2 k-mesh): 26 min on 32 vCPUs (AMD EPYC).", "r²SCAN single point (32 atoms, 24 k-points): 20 s on 4 vCPUs (AMD EPYC).", "r²SCAN ΔSCF core-level binding energy from a ground state and a spin-polarised core-hole run (96 atoms, 2×2×2 k-mesh): 2.0 min on 16 vCPUs (AMD EPYC).", "Together these used 15 vCPU-hours."]}}